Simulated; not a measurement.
{"formula": "Ca2MnWO6", "space_group": "P2_1/c", "property": "electric field gradients and quadrupole couplings", "method": {"name": "r²SCAN+U (U = 1.7 eV on Mn and 3 eV on W)", "program": "dft", "known_error": "In our tests on 74 crystals, none a known magnet or with a U, 83 quadrupole couplings lay typically 10% from the measured ones, but small ones can be far off, and in four salts with nearly degenerate d orbitals Fe's Mössbauer splittings were mostly 1.6 to 3 times too large."}, "notes": ["The gradients are for atoms at rest. Vzz is the tensor's principal value of largest size. A coupling is the size of eQVzz/h, for the isotope's tabulated quadrupole moment Q (Stone, IAEA, INDC(NDS)-0833, 2021). A site's number counts its element's sites in the structure's order.", "Spin–orbit coupling is left out, which can move the gradients at and beside W. In our tests it moved some heavy elements' by next to nothing, and Bi's in Bi₂Se₃ by over half.", "We haven't compared a gradient at W with measurement, so the known error doesn't cover it.", "The gradients are those of the magnetic state, whose order, uneven filling of the orbitals or slight distortion can give a site a gradient or an asymmetry that the structure's symmetry forbids. Where it makes a site's atoms differ, the largest is given. An NQR line leaves out the hyperfine field of that order, which would split it.", "The remaining notes are on the crystal's structure and ground state.", "In our tests on oxides of divalent Mn or Ni, the gap in r²SCAN with a U was mostly too narrow, by up to 1.8 eV.", "r²SCAN+U can choose the wrong magnetic order, or give one to a crystal that really has none."], "caution": "Some of these results are doubtful; see the notes after them.", "structure": {"cell": {"a": 5.446, "b": 5.668, "c": 9.487, "beta": 124.69}, "sites": [["Ca", "4e", 0.2319, 0.0572, 0.7468], ["Mn", "2a", 0, 0, 0], ["W", "2d", 0.5, 0, 0.5], ["O", "4e", 0.1656, 0.1862, 0.4521], ["O", "4e", 0.2611, 0.7186, 0.4415], ["O", "4e", 0.3673, 0.0386, 0.2651]], "relaxed_in": "r²SCAN+U (U = 1.7 eV on Mn and 3 eV on W)", "starting_structure": "a calculated one from the Materials Project"}, "values": {"sites": {"Ca": {"Vzz_1e21_V_per_m2": -2.35, "asymmetry": 0.43, "isotope": "43Ca", "quadrupole_coupling_size_MHz": 2.32, "highest_NQR_line_MHz": 0.488}, "Mn": {"Vzz_1e21_V_per_m2": -1.01, "asymmetry": 0.58, "Vzz_axis": "at 39° to its shortest bond (to O)", "isotope": "55Mn", "quadrupole_coupling_size_MHz": 8.04, "highest_NQR_line_MHz": 2.28}, "W": {"Vzz_1e21_V_per_m2": -3.33, "asymmetry": 0.71}, "O1": {"Vzz_1e21_V_per_m2": 1.96, "asymmetry": 0.88, "isotope": "17O", "quadrupole_coupling_size_MHz": 1.21, "highest_NQR_line_MHz": 0.328}, "O2": {"Vzz_1e21_V_per_m2": 2.18, "asymmetry": 0.76, "isotope": "17O", "quadrupole_coupling_size_MHz": 1.35, "highest_NQR_line_MHz": 0.372}, "O3": {"Vzz_1e21_V_per_m2": 2.33, "asymmetry": 0.19, "isotope": "17O", "quadrupole_coupling_size_MHz": 1.44, "highest_NQR_line_MHz": 0.43}}}, "ground_state": {"method": "r²SCAN+U", "program": "dft", "energy_above_hull_meV_per_atom": 0, "magnetic_order": "antiferromagnetic"}, "notes_on_the_results": {"notes": ["By Löwdin's projections, Mn's d orbitals hold 5.22 electrons, and dxy + dx²−y² − (dxz + dyz)/2 − dz² is −0.01, with z along the axis of Vzz. These counts move charge from anions to cations, so they compare only between sites with like neighbours, and to about 0.03 electron. A positive imbalance makes Vzz more positive, but uneven p orbitals, which aren't counted, often outweigh it.", "Where the asymmetry is near 1, Vzz's sign and axis say little.", "The remaining notes are on the crystal's structure and ground state.", "Learned potentials relaxed some other structures of this formula and put them higher, and DFT didn't calculate them, so one may still be lower."]}, "run_times": {"this_property": ["r²SCAN+U single point with electric field gradients (40 atoms, 80 k-points, spin-polarised): 61 s on 16 vCPUs (AMD EPYC).", "r²SCAN+U single point (40 atoms, 80 k-points, spin-polarised): 69 s on 16 vCPUs (AMD EPYC).", "Together these used 35 vCPU-minutes."]}}